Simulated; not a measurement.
{"formula": "FeSe4O10", "space_group": "Pnc2", "property": "Bader charges", "method": {"name": "r²SCAN+U (U = 2.5 eV on Fe), with Bader's analysis of the density", "program": "our DFT code", "known_error": "In our tests on over 100 crystals, our DFT code's and VASP's mean charges of an element differed by 0.01 e in the median, and by about 0.3 e at most, in perchlorates, where our DFT code's match a calculation with all the electrons."}, "notes": ["Sites are numbered by element in the order of the structure's list, and are given only where an element's atoms differ by 0.05 e or more.", "A Bader charge is not an oxidation state: in a salt it's usually smaller, and in an alloy it also counts how the atoms share the space.", "Our own script averages the atoms' charges, and gives any maximum of the density on a bond between two like atoms of a non-metal or metalloid to those atoms.", "The remaining notes are on the crystal's structure and ground state.", "In our tests on oxides, the gap in r²SCAN with a U missed measured ones by 0.5 eV on average, and was about as often too wide as too narrow.", "r²SCAN+U can choose the wrong magnetic order, or give one to a crystal that really has none."], "structure": {"cell": {"a": 5.878, "b": 6.921, "c": 10.375}, "sites": [["Fe", "2a", 0, 0, 0], ["Se", "4c", 0.2256, 0.1481, 0.2945], ["Se", "4c", 0.2822, 0.6427, 0.1142], ["O", "2a", 0, 0, 0.3688], ["O", "2b", 0.5, 0, 0.5281], ["O", "4c", 0.1226, 0.1762, 0.1446], ["O", "4c", 0.1642, 0.142, 0.8626], ["O", "4c", 0.2669, 0.6779, 0.5062], ["O", "4c", 0.4196, 0.7357, 0.2394]], "relaxed_in": "r²SCAN+U (U = 2.5 eV on Fe)", "starting_structure": "a calculated one from the Materials Project"}, "values": {"mean_charges_e": {"Fe": 2.04, "Se": 2.16, "O": -1.07}, "charges_of_unlike_sites_e": {"Se1": 2.22, "Se2": 2.1, "O1": -1.01, "O2": -1.02, "O3": -1.13, "O4": -1.11, "O5": -1.07, "O6": -1.02}, "mean_basin_volumes_Å3": {"Fe": 7.6, "Se": 13.6, "O": 14.9}}, "ground_state": {"method": "r²SCAN+U", "program": "our DFT code", "energy_above_hull_meV_per_atom": 98, "magnetic_order": "antiferromagnetic"}, "run_times": {"this_property": ["Our DFT code, r²SCAN+U single point with Bader charges (60 atoms, 54 k-points, spin-polarised): 2.0 min on 16 vCPUs (AMD EPYC)."]}}